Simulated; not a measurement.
{"title": "SiHCl₃(g) → SiHCl₂* + Cl*, at whichever two nearby dimer atoms give the lowest path (bare Ge and bare Ge) on Ge(001)-2×1, strained by +1.5% in its plane", "sort": "dissociative adsorption", "process": "epitaxy on Ge from the vapour, or its doping, pretreatment or contamination", "equation": "SiHCl₃(g) → SiHCl₂* + Cl*", "surface": "Ge(001)-2×1, strained by +1.5% in its plane: rows of dimers, eight to a cell. It is clean. The site is whichever two nearby dimer atoms give the lowest path (Ge and Ge), which are bare. In the equation, * marks a group on the surface.", "molecules": ["trichlorosilane"], "series": [{"series": "dissociative adsorption, as the strain changes (reaction: SiHCl₃(g) → SiHCl₂* + Cl*; crystal: Ge; face: (001)-2×1; cover of the other sites: none; at whichever two nearby dimer atoms give the lowest path (bare Ge and bare Ge))", "what_changes": "the strain", "here": "strained by +1.5% in its plane"}, {"series": "dissociative adsorption, as the crystal changes (reaction: SiHCl₃(g) → SiHCl₂* + Cl*; face: (001)-2×1; cover of the other sites: none; site: whichever two nearby dimer atoms give the lowest path; strain: strained by +1.5% in its plane)", "what_changes": "the crystal", "here": "Ge, at whichever two nearby dimer atoms give the lowest path (bare Ge and bare Ge)"}, {"series": "dissociative adsorption, as the reaction changes (crystal: Ge; face: (001)-2×1; cover of the other sites: none; strain: strained by +1.5% in its plane; at whichever two nearby dimer atoms give the lowest path (bare Ge and bare Ge))", "what_changes": "the reaction", "here": "SiHCl₃(g) → SiHCl₂* + Cl*"}], "method": {"slab": "The slab has 7 atomic layers, and was built, before its strain, at the bulk's r²SCAN+rVV10 lattice constants. Its lowest two layers are held, as is the underside's ending of H. The top's reconstruction and cover were chosen, and weren't tested against others. For this record DFT relaxed all but the 64 held atoms of the slab's 144 (Ge₁₁₂H₃₂), in a periodic cell of 16.24 by 16.24 Å at 90° (2.64 nm²) that is 27.5 Å high.", "dft": "Plane-wave PAW DFT in our DFT code, with a cutoff of 510 eV (around which the plane waves fade out), the single k-point (0.25, 0.25), Gaussian smearing of 0.02 eV and a dipole correction. Each gas is one molecule in a box, at the same cutoff. Structures were converged on r²SCAN+rVV10's own forces, to 0.03 eV/Å unless a doubt says otherwise, by our optimiser, in which a learned potential only chooses the next point. Each energy is then a single point with a search for lower electronic states, magnetic ones included. The values in HSE06-D3(BJ), rev-vdW-DF2 and RPBE are such single points on r²SCAN+rVV10's structures, and not those methods' own minima or saddles. RPBE has no dispersion term, so can put a state that dispersion binds, as it does a large adsorbed molecule, far too high.", "search": "Paths were searched with the potential PET-MAD (PET-MAD-S 1.6, learned from r²SCAN without spin), with D3(BJ) added. From 10 choices of reacting atoms it relaxed 112 poses with the bonds half made, tried to climb from 16 of them to saddles, and drove the bonds from 10 other starts, and found 9 paths, repeats included. The choices were of these sorts: the two halves go to the two atoms of one dimer; the two halves go to neighbouring atoms of two dimers in one row; the two halves go to facing atoms of two dimer rows; the two halves go to opposite ends of two neighbouring dimers. 3 of the lowest paths were then tried in DFT. The record gives one that runs downhill from the gas if there is one, and otherwise the lowest, preferring those without side reactions. Each saddle has a negative curvature in DFT, and was followed down on both sides. A lower path, or another reaction altogether, may exist. Any barrier between the gas and the path's start wasn't searched for in DFT.", "zero_point_terms": "They are harmonic, from the vibrations of 13 atoms at and around the reacting bonds, with all the others held. Each is for r²SCAN+rVV10's own states, and needn't suit a method whose value is between others.", "warnings": "The optimiser's points go through the program's interface for dynamics, which can warn of a trajectory's energy whenever the search jumps to an unrelated structure. A real change of electronic state at a given structure shows against its single point, and is then listed as a doubt."}, "known_errors": ["This sort of step missed our check against measurements. Against 3 measured activation energies of hydrides' and HCl's sticking on Si(001) and Ge(001), with zero-point terms added and the lowest of our mechanisms for each, r²SCAN+rVV10 was off by 0.33 eV on average (98% of their mean size), and too low in each. On the same structures the error was 0.26 eV (77%) in HSE06-D3(BJ), 0.21 eV (62%) in rev-vdW-DF2, 0.19 eV (57%) in RPBE. An apparent activation energy of sticking is only a rough measure of the saddle's energy from the gas.", "In 94 random steps of this kind, a second search with two to four times the tries found a path more than 0.1 eV lower, or one with no barrier, in 6, where barriers averaged 1.0 eV. Six slower ones hadn't ended, and neither search can find a mechanism that wasn't among its routes.", "On our structures, mostly of non-metals, VASP's single points repeated 133 of r²SCAN+rVV10's barriers to 0.008 eV on average (1% of their mean size), and 159 reaction energies to 0.012 eV (1%). A finer k-mesh moved such values by under 0.01 eV on average (under 1%), and by 0.17 eV at most.", "Energies are electronic ones, extrapolated to no smearing, with no zero-point, thermal or entropy terms and no spin–orbit coupling. They hold for this slab and coverage, and the slab's size wasn't varied for this case."], "reacting_bonds": {"site_and_mechanism": "the two halves go to facing atoms of two dimer rows", "bonds_to_form": ["Si145–Ge10", "Cl146–Ge11"], "bonds_to_break": ["Si145–Cl146"]}, "outcome": "One saddle was found on the path.", "values": [{"quantity": "barrier", "definition": "The energy of the saddle less that of the path's start.", "eV": {"r²SCAN+rVV10": 0.06, "HSE06-D3(BJ)": 0.06, "rev-vdW-DF2": 0.1, "RPBE": 0.22}, "agreement": "The slab's 3 methods with dispersion span 0.04 eV.", "zero_point_term_to_add_eV": {"r²SCAN+rVV10": -0.01}}, {"quantity": "saddle's energy from the gas", "definition": "The energy of the saddle less that of the reactants apart. It's negative where the saddle lies below the gas's level.", "eV": {"r²SCAN+rVV10": -0.43, "HSE06-D3(BJ)": -0.62, "rev-vdW-DF2": -0.32, "RPBE": 0.58}, "agreement": "The slab's 3 methods with dispersion agree on the sign, and span 0.30 eV, or 70% of r²SCAN+rVV10's value. RPBE, without dispersion, has the opposite sign to r²SCAN+rVV10.", "zero_point_term_to_add_eV": {"r²SCAN+rVV10": 0.0}}, {"quantity": "reverse barrier", "definition": "The energy of the saddle less that of the path's end.", "eV": {"r²SCAN+rVV10": 0.85, "HSE06-D3(BJ)": 0.81, "rev-vdW-DF2": 0.75, "RPBE": 1.01}, "agreement": "The slab's 3 methods with dispersion span 0.10 eV, or 12% of r²SCAN+rVV10's value.", "zero_point_term_to_add_eV": {"r²SCAN+rVV10": -0.01}}, {"quantity": "largest rise", "definition": "Each method's own largest rise from one state to a later one, between the reactants and the products, among the states that it calculated. In r²SCAN+rVV10 it's from the path's start to the saddle.", "eV": {"r²SCAN+rVV10": 0.06, "HSE06-D3(BJ)": 0.06, "rev-vdW-DF2": 0.1, "RPBE": 0.58}, "agreement": "The slab's 3 methods with dispersion span 0.04 eV.", "zero_point_term_to_add_eV": {"r²SCAN+rVV10": -0.01}}, {"quantity": "adsorption energy", "definition": "The energy of the path's start less that of the reactants apart. It's negative where the gas binds, before it reacts. Only places near the reacting sites were searched.", "eV": {"r²SCAN+rVV10": -0.49, "HSE06-D3(BJ)": -0.68, "rev-vdW-DF2": -0.42, "RPBE": 0.35}, "agreement": "The slab's 3 methods with dispersion agree on the sign, and span 0.26 eV, or 53% of r²SCAN+rVV10's value. RPBE, without dispersion, has the opposite sign to r²SCAN+rVV10.", "zero_point_term_to_add_eV": {"r²SCAN+rVV10": 0.01}}, {"quantity": "reaction energy", "definition": "The energy of the path's end less that of the reactants apart. It's negative where the step releases energy. The product is the minimum in which this path ends, and may not be the lowest.", "eV": {"r²SCAN+rVV10": -1.28, "HSE06-D3(BJ)": -1.43, "rev-vdW-DF2": -1.07, "RPBE": -0.44}, "agreement": "The slab's 3 methods with dispersion agree on the sign, and span 0.36 eV, or 28% of r²SCAN+rVV10's value. RPBE, without dispersion, has the same sign as r²SCAN+rVV10.", "zero_point_term_to_add_eV": {"r²SCAN+rVV10": 0.01}}, {"quantity": "reaction energy to the lowest product found", "definition": "The same equation's energy, to the lowest product of a separate search over sites and conformers, which a learned potential proposed and DFT relaxed. No path to that product was calculated. This case's series take this value. Its route or site, before it relaxed: the two halves go to the two atoms of one dimer. In it Ge11 is bonded to Cl146, Ge23, Ge27 and Ge12; Ge12 is bonded to Si145, Ge24, Ge28 and Ge11; Si145 is bonded to H149, Cl147, Cl148 and Ge12; Cl146 is bonded to Ge11.", "eV": {"r²SCAN+rVV10": -1.64, "HSE06-D3(BJ)": -1.84, "rev-vdW-DF2": -1.37, "RPBE": -0.68}, "agreement": "The slab's 3 methods with dispersion agree on the sign, and span 0.47 eV, or 29% of r²SCAN+rVV10's value. RPBE, without dispersion, has the same sign as r²SCAN+rVV10."}], "rate_constants": {"about": "log₁₀ of rates in s⁻¹ over one saddle at one site, by harmonic transition-state theory. Each takes its method's energies, and r²SCAN+rVV10's quantum vibrations of the atoms that the zero-point terms cover, with those under 50 cm⁻¹ raised to that. The spread is that of the methods with dispersion. It isn't the whole error, since tunnelling, other paths, anharmonic motion and the other atoms' entropy are left out. None is given where a barrier is too low for the theory, or from a molecule that the method binds by under 3kT. They haven't been checked against measurements, and aren't rates of growth or etching.", "tables": [{"of": "From the gas over the saddle. It's for a free site and an ideal gas at 1 Torr, and holds while adsorbed molecules mostly desorb again. None is given where they would mostly fill the site.", "rates": [{"celsius": 300, "log10_per_second": {"r²SCAN+rVV10": 4.0, "HSE06-D3(BJ)": null, "rev-vdW-DF2": 3.0, "RPBE": -4.9}}, {"celsius": 400, "log10_per_second": {"r²SCAN+rVV10": 3.5, "HSE06-D3(BJ)": null, "rev-vdW-DF2": 2.7, "RPBE": -4.0}}, {"celsius": 500, "log10_per_second": {"r²SCAN+rVV10": 3.2, "HSE06-D3(BJ)": 4.5, "rev-vdW-DF2": 2.5, "RPBE": -3.3}, "spread_in_decades": 2.0}]}, {"of": "From the path's start over the saddle. The molecule can desorb instead, so this doesn't rank gases by how readily they react.", "rates": [{"celsius": 300, "log10_per_second": {"r²SCAN+rVV10": 11.4, "HSE06-D3(BJ)": 11.4, "rev-vdW-DF2": 11.1, "RPBE": null}, "spread_in_decades": 0.3}, {"celsius": 400, "log10_per_second": {"r²SCAN+rVV10": 11.5, "HSE06-D3(BJ)": 11.4, "rev-vdW-DF2": 11.2, "RPBE": null}, "spread_in_decades": 0.3}, {"celsius": 500, "log10_per_second": {"r²SCAN+rVV10": 11.5, "HSE06-D3(BJ)": 11.5, "rev-vdW-DF2": 11.3, "RPBE": null}, "spread_in_decades": 0.2}]}, {"of": "Backwards from the path's end over the saddle.", "rates": [{"celsius": 300, "log10_per_second": {"r²SCAN+rVV10": 4.7, "HSE06-D3(BJ)": 5.0, "rev-vdW-DF2": 5.6, "RPBE": 3.3}, "spread_in_decades": 0.9}, {"celsius": 400, "log10_per_second": {"r²SCAN+rVV10": 5.8, "HSE06-D3(BJ)": 6.1, "rev-vdW-DF2": 6.6, "RPBE": 4.6}, "spread_in_decades": 0.8}, {"celsius": 500, "log10_per_second": {"r²SCAN+rVV10": 6.6, "HSE06-D3(BJ)": 6.9, "rev-vdW-DF2": 7.3, "RPBE": 5.6}, "spread_in_decades": 0.7}]}]}, "notes": ["HSE06-D3(BJ)'s values are less sure, since the program warned of the path's start (dispersion reference change)."], "states": {"about": "All of these are r²SCAN+rVV10's, unless a key names another method. An atom's number is its place in the cell, and a bonded neighbour is any atom within about 1.3 times the sum of the covalent radii, which at a saddle can be a mere contact. Energies count from the surface before the step, with any arriving gas far away. An imaginary wavenumber is from DFT's curvature along a direction that the optimiser's model gave, so its size is a lower limit. Stiff vibrations are the harmonic ones above 1300 cm⁻¹, of the atoms around the reacting bonds alone. Bader's charges are left out where their basins were doubtful, and on a slab with covalent bonds between like atoms, where their signs can mislead. Löwdin's are on another scale, and are too positive by the electrons that their orbitals miss, as their mean shows. A slab's gap and edges are those of the whole thin slab at its k-points, surface states and underside included, so they aren't the material's own. Those points omit Γ, so they can overstate even the slab's gap, and serve only to compare states. Where a molecule has no bound empty level, its LUMO is a state of its box. The dipole is the whole cell's, and is positive where its positive end is on top.", "in_order": [{"state": "the surface before the step", "is": "a minimum", "bonded_neighbours_Å": {"Ge10": "Ge9 2.53, Ge22 2.54, Ge26 2.54", "Ge11": "Ge23 2.46, Ge27 2.46, Ge12 2.54"}, "loewdin_charges_e": {"Ge10": -0.09, "Ge11": 0.2, "mean of all atoms": 0.03}, "gap_eV": {"r²SCAN+rVV10": 0.62, "HSE06-D3(BJ)": 0.96}, "band_edges_from_the_vacuum_eV": {"r²SCAN+rVV10": {"highest_filled": -5.13, "lowest_empty": -4.51}, "HSE06-D3(BJ)": {"highest_filled": -5.22, "lowest_empty": -4.25}}, "dipole_e_Å": -0.1}, {"state": "the arriving gas", "is": "a molecule of SiHCl₃", "lengths_Å": {"Si145–Cl146": 2.03}, "stiff_vibrations_per_cm": [2303], "bonded_neighbours_Å": {"Si145": "H149 1.47, Cl148 2.03, Cl146 2.03, Cl147 2.03", "Cl146": "Si145 2.03"}, "loewdin_charges_e": {"Si145": 1.09, "Cl146": -0.22, "mean of all atoms": 0.07}, "homo_lumo_gap_eV": {"r²SCAN+rVV10": 7.45, "HSE06-D3(BJ)": 8.21}}, {"state": "the path's start", "is": "a minimum", "energy_eV": -0.49, "lengths_Å": {"Si145–Ge10": 3.46, "Cl146–Ge11": 2.88, "Si145–Cl146": 2.07}, "stiff_vibrations_per_cm": [2284], "bonded_neighbours_Å": {"Ge10": "Ge9 2.51, Ge26 2.54, Ge22 2.54", "Ge11": "Ge23 2.48, Ge27 2.48, Ge12 2.55", "Si145": "H149 1.47, Cl147 2.02, Cl148 2.02, Cl146 2.07", "Cl146": "Si145 2.07"}, "loewdin_charges_e": {"Ge10": -0.13, "Ge11": 0.19, "Si145": 1.04, "Cl146": -0.15, "mean of all atoms": 0.03}, "gap_eV": {"r²SCAN+rVV10": 0.64, "HSE06-D3(BJ)": 0.98}, "dipole_e_Å": -0.03}, {"state": "the saddle", "is": "a saddle", "energy_eV": -0.43, "lengths_Å": {"Si145–Ge10": 2.91, "Cl146–Ge11": 2.58, "Si145–Cl146": 2.18}, "angles_deg": {"Cl146–Si145–Ge10": 162, "Si145–Cl146–Ge11": 102}, "imaginary_wavenumber_per_cm": 80, "stiff_vibrations_per_cm": [2223], "bonded_neighbours_Å": {"Ge10": "Ge22 2.52, Ge26 2.52, Ge9 2.53, Si145 2.91", "Ge11": "Ge23 2.49, Ge27 2.49, Ge12 2.58, Cl146 2.58", "Si145": "H149 1.47, Cl147 2.03, Cl148 2.03, Cl146 2.18, Ge10 2.91", "Cl146": "Si145 2.18, Ge11 2.58"}, "loewdin_charges_e": {"Ge10": -0.12, "Ge11": 0.2, "Si145": 0.97, "Cl146": -0.15, "mean of all atoms": 0.03}, "gap_eV": {"r²SCAN+rVV10": 0.61, "HSE06-D3(BJ)": 0.95}, "dipole_e_Å": -0.08}, {"state": "the path's end", "is": "a minimum", "energy_eV": -1.28, "lengths_Å": {"Si145–Ge10": 2.37, "Cl146–Ge11": 2.22, "Si145–Cl146": 4.34}, "stiff_vibrations_per_cm": [2257], "bonded_neighbours_Å": {"Ge10": "Si145 2.37, Ge22 2.47, Ge26 2.47, Ge9 2.52", "Ge11": "Cl146 2.22, Ge23 2.49, Ge27 2.49, Ge12 2.60", "Si145": "H149 1.47, Cl148 2.06, Cl147 2.06, Ge10 2.37", "Cl146": "Ge11 2.22"}, "loewdin_charges_e": {"Ge10": -0.04, "Ge11": 0.27, "Si145": 0.83, "Cl146": -0.3, "mean of all atoms": 0.03}, "gap_eV": {"r²SCAN+rVV10": 0.48, "HSE06-D3(BJ)": 0.8}, "dipole_e_Å": -0.42}]}, "structures": {"about": "Positions in Å of the reacting groups and the atoms that hold them, with the vacuum along +z. The slab is periodic in its plane, so two bonded atoms may be printed a cell apart. The minima and saddles are r²SCAN+rVV10's.", "the path's start": "Ge9 0.93 8.12 14.78; Ge10 3.31 8.12 15.58; Ge11 9.14 8.12 14.87; Ge12 11.57 8.12 15.63; Ge22 3.95 6.21 14.04; Ge23 8.23 5.97 14.04; Ge26 3.96 10.03 14.04; Ge27 8.23 10.27 14.04; Si145 6.32 8.12 17.30; Cl146 8.36 8.12 17.64; Cl147 5.57 6.46 18.17; Cl148 5.59 9.82 18.13; H149 6.16 8.11 15.84", "the saddle": "Ge9 0.93 8.12 14.82; Ge10 3.38 8.12 15.49; Ge11 9.06 8.12 14.96; Ge12 11.54 8.12 15.67; Ge22 3.97 6.18 13.99; Ge23 8.24 5.97 14.03; Ge26 3.97 10.06 13.99; Ge27 8.24 10.27 14.03; Si145 5.91 8.12 16.91; Cl146 8.06 8.12 17.34; Cl147 5.39 6.41 17.86; Cl148 5.40 9.86 17.84; H149 6.07 8.11 15.45", "the path's end": "Ge9 0.79 8.12 14.80; Ge10 3.29 8.12 15.12; Ge11 8.96 8.12 15.18; Ge12 11.51 8.12 15.72; Ge22 4.01 6.08 13.95; Ge23 8.27 6.01 14.06; Ge26 4.01 10.17 13.95; Ge27 8.27 10.23 14.06; Si145 3.60 8.12 17.47; Cl146 7.93 8.12 17.15; Cl147 2.65 6.44 18.18; Cl148 2.65 9.80 18.18; H149 4.98 8.13 17.98"}, "run_times": ["relaxations with the learned potential PET-MAD and D3(BJ) (144 atoms): 37 s on 8 vCPUs (AMD EPYC).", "r²SCAN+rVV10 relaxation in our DFT code, with the learned potential PET-MAD choosing the steps, 11 runs (144 to 151 atoms): 73 to 1,008 s each on 16 vCPUs (AMD EPYC, Intel Xeon, Intel Xeon 6975P-C).", "r²SCAN+rVV10 single point in our DFT code, with a search for lower electronic states, 12 runs (144 to 149 atoms): 164 to 787 s each on 16 vCPUs (AMD EPYC, Intel Xeon).", "search for the step's paths with the learned potential PET-MAD and D3(BJ) (149 atoms): 1,505 s on 16 vCPUs (AMD EPYC).", "r²SCAN+rVV10 relaxation of a molecule in our DFT code, with the learned potential PET-MAD choosing the steps (5 atoms): 15 s on 8 vCPUs (AMD EPYC).", "r²SCAN+rVV10 single point of a molecule in our DFT code, with a search for lower electronic states (5 atoms): 18 s on 8 vCPUs (AMD EPYC).", "r²SCAN+rVV10 search for saddles and their ends in our DFT code, with the learned potential PET-MAD choosing the steps (149 atoms): 1,648 s on 16 vCPUs (AMD EPYC).", "rev-vdW-DF2 single point of a molecule in our DFT code, with a search for lower electronic states (5 atoms): 12 s on 8 vCPUs (AMD EPYC).", "RPBE single point of a molecule in our DFT code, with a search for lower electronic states (5 atoms): 7 s on 8 vCPUs (AMD EPYC).", "HSE06-D3(BJ) single point of a molecule in our DFT code, with a search for lower electronic states (5 atoms): 16 s on 8 vCPUs (AMD EPYC).", "rev-vdW-DF2 single point in our DFT code, with a search for lower electronic states, 2 runs (144 to 149 atoms): 206 to 557 s each on 16 vCPUs (AMD EPYC, Intel Xeon).", "RPBE single point in our DFT code, with a search for lower electronic states, 2 runs (144 to 149 atoms): 187 to 229 s each on 16 vCPUs (AMD EPYC).", "HSE06-D3(BJ) single point in our DFT code, with a search for lower electronic states (144 atoms): 34 s on one H200.", "rev-vdW-DF2 single points on 3 structures in our DFT code, with a search for lower electronic states (149 atoms): 664 s on 16 vCPUs (AMD EPYC).", "RPBE single points on 3 structures in our DFT code, with a search for lower electronic states (149 atoms): 447 s on 16 vCPUs (AMD EPYC).", "HSE06-D3(BJ) single points on 3 structures in our DFT code, with a search for lower electronic states (149 atoms): 109 s on one H200.", "r²SCAN+rVV10 force constants by finite differences in our DFT code, 4 runs (144 to 149 atoms): 2,083 to 7,205 s each on 16 vCPUs (AMD EPYC, Intel Xeon).", "r²SCAN+rVV10 force constants by finite differences in our DFT code (5 atoms): 65 s on 8 vCPUs (AMD EPYC).", "search for the lowest product with the learned potential PET-MAD and D3(BJ) (149 atoms): 478 s on 16 vCPUs (AMD EPYC).", "a run of our DFT code that needed more memory (149 atoms): 574 s on 16 vCPUs (AMD EPYC).", "HSE06-D3(BJ) single point in our DFT code, with a search for lower electronic states (149 atoms): 1,871 s on 32 vCPUs (AMD EPYC)."]}